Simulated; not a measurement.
{"formula": "NbVF6", "space_group": "P-1", "property": "orbital make-up of the electronic states", "method": {"name": "r²SCAN+U (U = 1 eV on V), with Löwdin's projections of the states", "program": "our DFT code", "known_error": "In our tests on eleven compounds of Cr to Ni, VASP's U, which acts on other orbitals than our DFT code's, gave the d states 1 to 9 points more of the valence edge, in one made the lowest empty state another band's, and moved the d states' centre up by up to 0.4 eV and the anion's p down by up to 0.6 in the five where those were compared, while another choice of orbitals often changes a share by 10 to 60% of itself."}, "notes": ["Our DFT code projects the states on free atoms' orbitals, made orthogonal by Löwdin's method, and our own script averages over energy, so counts and shares are approximate.", "A shell's centre is the mean energy of the middle 80% of its filled states, over all its element's atoms, and its marks are the means around their 10% and 90% points. Its count includes its share of the bonds, so a formally empty shell has one too.", "What a shell has below the lowest energy that is counted, as in the 2s bands of N, O and F, is left out, so its count can be short.", "Energies are from the valence-band top, and states are counted down to −12 eV. A shell may have gaps between its marks, so its centre is a mean and needn't be a level. Weight in a distant band can pull a mark far out, and the centre too.", "The U lowers the filled states of the shell that it acts on and raises the empty ones, so these figures depend on its size.", "The shares of the highest filled and the lowest empty state are means over any states that are degenerate with them. Those within 0.3 eV can differ, since a flatter band nearby can outweigh that state.", "The rest of the states lies in shells that aren't named, such as most elements' outer s, or in no orbital, as between the atoms. Most metals' empty p shells aren't projected on, so their neighbours' counts and shares take in part of that weight.", "The remaining notes are on the crystal's structure and ground state.", "r²SCAN+U can choose the wrong magnetic order, or give one to a crystal that really has none."], "caution": "The crystal's structure or ground state is in some doubt; see the notes after the results.", "values": {"filled_shells": {"Nb 4d": {"electrons_per_atom": 2.5, "centre_eV": -5.56, "lower_mark_eV": -9.0, "upper_mark_eV": -0.1}, "V 3d": {"electrons_per_atom": 3.3, "centre_eV": -1.44, "lower_mark_eV": -7.4, "upper_mark_eV": -0.5}, "F 2p": {"electrons_per_atom": 5.6, "centre_eV": -6.99, "lower_mark_eV": -8.5, "upper_mark_eV": -6.0}}, "shares_within_0.3_eV_of_the_valence_band_top_percent": {"Nb 4d": 61, "F 2p": 18, "V 3d": 16, "the rest": 4}, "shares_within_0.3_eV_of_the_conduction_band_bottom_percent": {"Nb 4d": 71, "F 2p": 18, "V 3d": 5, "the rest": 5}, "shares_of_the_highest_filled_state_percent": {"Nb 4d": 51, "V 3d": 26, "F 2p": 19, "the rest": 4}, "shares_of_the_lowest_empty_state_percent": {"Nb 4d": 76, "F 2p": 17, "the rest": 7}, "other_spins_edge_below_the_valence_band_top_eV": 5.79, "other_spins_edge_above_the_conduction_band_bottom_eV": 0.55, "top_and_bottom_have_opposite_spins": false}, "structure": {"cell": {"a": 5.246, "b": 5.26, "c": 5.531, "alpha": 64.7, "beta": 63.33, "gamma": 61.99}, "sites": [["Nb", "1a", 0, 0, 0], ["V", "1h", 0.5, 0.5, 0.5], ["F", "2i", 0.1475, 0.3409, 0.768], ["F", "2i", 0.2276, 0.8491, 0.2682], ["F", "2i", 0.3723, 0.7545, 0.7575]], "relaxed_in": "r²SCAN+U (U = 1 eV on V)", "starting_structure": "a calculated one from the Materials Project"}, "ground_state": {"method": "r²SCAN+U", "program": "our DFT code", "energy_above_hull_meV_per_atom": 5, "magnetic_order": "ferromagnetic"}, "notes_on_the_results": {"notes": ["The remaining notes are on the crystal's structure and ground state.", "The crystal's relaxation began in space group R-3 with 8 atoms in the primitive cell, and didn't keep that symmetry.", "The crystal has moments on Nb, which has no U, and in our tests on such compounds the gap in r²SCAN+U was typically a third of HSE06's."]}, "run_times": {"this_property": ["Our DFT code, r²SCAN+U single point with density of states (8 atoms, 294 k-points, 2,028-point k-mesh for the density of states, spin-polarised): 54 s on 16 vCPUs (AMD EPYC)."]}}